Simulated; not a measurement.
{"formula": "Rb3Ca2US6", "space_group": "C2/m", "property": "band gap", "method": {"name": "HSE06, without phonons or spin–orbit coupling", "program": "dft", "known_error": "We have no test on such magnets, and in our tests on four magnetic dioxides of actinides HSE06 missed the measured gap by 0.3 eV on average."}, "notes": ["The least direct gap is taken within one spin.", "Spin–orbit coupling, which is left out, splits a partly filled f shell, and may change this gap markedly.", "Coordinates of k are in the reciprocal axes of the conventional cell.", "The remaining notes are on the crystal's structure and ground state.", "A partly filled 5f shell has several states in r²SCAN, and a calculation can end in one that is up to 0.1 eV per atom above the lowest, with another gap and another ranking of the magnetic orders.", "The ground state's moments on uranium are the spins alone, without the orbital moments that spin–orbit coupling brings. The real moments on uranium, and their order, may be quite different, or they may vanish.", "r²SCAN puts the filled 5f levels of uranium too high and the empty ones too low, so the real gap may be much wider than r²SCAN's.", "r²SCAN+rVV10 can choose the wrong magnetic order, or give one to a crystal that really has none."], "caution": "The crystal's structure or ground state is in some doubt; see the notes after the results.", "structure": {"cell": {"a": 7.089, "b": 12.266, "c": 7.928, "beta": 107.26}, "sites": [["Rb", "2a", 0, 0, 0], ["Rb", "4g", 0, 0.3262, 0], ["Ca", "4h", 0, 0.166, 0.5], ["U", "2d", 0, 0.5, 0.5], ["S", "4i", 0.2551, 0, 0.696], ["S", "8j", 0.22, 0.3443, 0.6931]], "relaxed_in": "r²SCAN+rVV10", "starting_structure": "a calculated one from the Alexandria database"}, "values": {"band_gap_eV": 2.92, "gap_type": "indirect", "valence_top_at": "zone-boundary point k = (0, 1, 0.5)", "conduction_bottom_at": "zone-boundary point k = (0, 0, 0.5)", "least_direct_gap_eV": 3.02, "least_direct_gap_at": "zone-boundary point k = (0, 1, 0.5)", "band_gap_with_spin_orbit_eV": null}, "ground_state": {"method": "r²SCAN+rVV10", "program": "dft", "energy_above_hull_meV_per_atom": 0, "band_gap_eV": 1.48, "band_gap_with_spin_orbit_eV": 1.25, "magnetic_order": "ferromagnetic", "kind_of_order_is_decided_in_this_method": false}, "notes_on_the_results": {"notes": ["Both edges belong to the majority spin.", "HSE06 with spin–orbit coupling isn't set up here for magnets. The change that the coupling makes in r²SCAN+rVV10 would leave a gap of 2.68 eV, but what it does to this partly filled shell there needn't hold in HSE06.", "The remaining notes are on the crystal's structure and ground state.", "The magnetic order is undecided, since the lowest states are too close to rank with confidence. The spins lie 7.1 Å or more apart and hardly couple, so they would be paramagnetic at all but the lowest temperatures."]}, "run_times": {"this_property": ["HSE06 single point with band energies, 2 runs (12 atoms, 3×3×3 k-mesh, bands at 5 k-points, spin-polarised): 3.8 to 3.9 min each on 16 vCPUs (Intel Xeon).", "PBEsol+U single point, 2 runs (12 atoms, 8 k-points, spin-polarised): 21 to 29 s each on 4 vCPUs (Intel Xeon).", "PBEsol+U search for the lowest filling of the orbitals (12 atoms, 8 k-points, spin-polarised, light settings): 1.8 min on 4 vCPUs (Intel Xeon).", "Together these used 2.2 vCPU-hours."]}}